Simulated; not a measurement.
{"material": "amorphous SiO₂/largely crystalline HfO₂ with an oxide layer of 75% Zr and 25% Y", "family": "dipole layers between amorphous silica and largely crystalline hafnia", "design": {"dopant": "Y", "codopant": "Zr", "share": 75}, "added_cations_1e14_per_cm2": {"Y": 1.81, "Zr": 5.44}, "method": "Learned potentials made this structure. NEP89 quenched the two films, and PET-MAD relaxed them, and then, with every mass set to 25 u, melted the middle of the stack at 5000 K, held it at 3200 K for 4.5 ps, cooled it to 1400 K in 9 ps and then to 100 K, and relaxed it. r²SCAN at 500 eV (PAW, Γ point, dipole correction) then relaxed it for up to 12 steps, towards 0.12 eV/Å. Atoms tagged 0 stayed where the potentials put them, and those tagged 2 moved as one body. The undoped stacks' and crystalline oxides' values were calculated beforehand in the DFT code, with the same PAW files. A threshold shift is the vacuum step of a blank, which is the same stack with a layer of HfO₂, less this stack's.", "check_against_measurements": "This method missed its check: for six elements, differences between mean shifts were 0.32 V off, where 0.25 was allowed and predicting no change gives 0.44. That supports a large change's direction, and not its size. The other quantities are unchecked. Measured with Y alone, in other stacks: −0.14 V for 0.1 nm of its oxide, and −0.22 V for 0.7 nm (Zheng et al., IEEE Transactions on Electron Devices, 2022). No measured shift was compared for Zr.", "limits": "There is no silicon channel, gate metal or fixed charge, and the layer was put at the interface by hand. The potentials have no explicit long-range electrostatics. PET-MAD's energies favour large dipoles more than r²SCAN's do, so it probably exaggerates differences between layers. The slab's free faces can set its gap. The melt's height is fixed by an assumed volume for each oxide, which the added thickness mostly repeats.", "note": "This is one small glass. Its step scatters from glass to glass by 0.6 to 1.2 V, depending on the layer, so only the mean of many is a prediction. A state's shares are as the DFT code divides it among the atoms, and another division would give other shares.", "zero_of_the_shifts": "The blank only adds HfO₂ to HfO₂, which should shift nothing, yet its vacuum step lies 0.26 ± 0.05 V from that of the stack with no layer, for an unknown cause. So the zero of these shifts is unsure by about that much, and those from the blank were mostly more negative than the measured ones. This layer's mean shift is negative from the blank and positive from the stack with no layer, so the calculation doesn't show which way it moves a threshold.", "threshold_shift_of_all_cells_V": {"mean": -0.12, "standard_error": 0.061, "cells": 127, "mean_from_the_stack_with_no_layer": 0.141}, "r2SCAN": {"vacuum_step_hafnia_less_silica_eV": -1.276, "slab_gap_eV": 3.68, "highest_filled_state_shares": {"O": 0.95, "Si": 0.0, "Hf": 0.04, "Y": 0.0, "Zr": 0.0}, "lowest_empty_state_shares": {"O": 0.32, "Si": 0.01, "Hf": 0.04, "Y": 0.0, "Zr": 0.63}, "threshold_shift_V": 0.047, "largest_force_left_eV_per_angstrom": 0.115, "dopants": {"Y": {"effective_coordination_number": 5.08, "oxygen_bond_angstrom": 2.248, "share_of_its_oxygens_on_Si": 0.5, "share_of_its_oxygens_on_Hf": 0.5}, "Zr": {"effective_coordination_number": 4.93, "oxygen_bond_angstrom": 2.062, "share_of_its_oxygens_on_Si": 0.24, "share_of_its_oxygens_on_Hf": 0.68}}, "Si_O_Si_bridges": 43, "oxygens_on_one_Si": 10, "O_O_bonds": 0}, "structure_from_the_learned_potentials": {"cell_angstrom": [10.5, 10.5, 29.0], "elements": "O Si O O Si Si O O O O O Si O Si O Si O O Si O O O O Si Si O Si O Si O Si O O O Si Si O O Si O O O Si O Si O Si Si Si O O O Si Si O O O Si O O O O O O O Si O O O O O O O O O Hf Hf O O O O O O O O Hf O O O O O O O Hf O O O O O O Hf Hf O O O O Hf O Hf Hf O O O Hf Hf O O O O Hf O O O Hf O Hf O O O Hf Hf Hf O Hf O Hf O Hf Hf Hf Hf O O Hf Y Zr O O O Zr O Zr Y O Zr O O O O O O O Zr O O O Zr", "tags": "10000011001001100010110110111100101010111001000100110000111000100000101021221112222212211222121221111221111112211112122111212222222222111122111111111111111111111111111", "positions_angstrom": [[8.958, 9.274, 9.566], [5.124, 1.172, 6.178], [5.323, 3.706, 8.516], [8.865, 1.651, 5.88], [7.66, 2.62, 6.399], [10.136, 1.412, 6.851], [7.473, 1.736, 12.46], [3.397, 0.141, 10.646], [8.237, 4.099, 6.147], [4.528, 6.225, 8.522], [4.906, 8.954, 11.998], [8.641, 9.618, 8.007], [7.549, 8.554, 5.156], [3.757, 10.186, 12.166], [2.888, 2.689, 11.86], [0.167, 6.698, 8.542], [8.772, 8.165, 7.305], [3.753, 8.69, 8.983], [2.681, 9.877, 9.366], [9.89, 0.076, 7.729], [8.938, 1.472, 10.161], [4.648, 1.541, 17.84], [0.75, 8.021, 7.745], [7.11, 6.26, 13.146], [10.298, 8.809, 10.424], [2.434, 0.303, 8.041], [6.356, 8.667, 11.21], [7.014, 7.537, 12.14], [2.153, 3.561, 10.744], [3.224, 4.08, 9.706], [5.025, 7.752, 8.566], [9.002, 6.321, 5.337], [6.263, 1.777, 10.204], [10.246, 2.674, 7.879], [1.308, 5.433, 12.909], [6.013, 2.256, 8.712], [2.009, 6.758, 13.417], [3.163, 4.462, 7.118], [9.953, 2.676, 9.624], [9.418, 3.92, 10.624], [7.141, 10.057, 11.151], [3.552, 1.296, 5.797], [1.809, 5.321, 6.816], [2.596, 9.388, 12.965], [9.44, 5.14, 6.365], [1.423, 5.681, 8.369], [2.34, 0.419, 6.432], [9.237, 4.383, 12.21], [8.935, 7.883, 5.697], [7.305, 10.165, 7.283], [1.233, 9.442, 9.934], [10.197, 5.587, 12.76], [4.047, 4.688, 8.51], [1.264, 8.144, 6.196], [5.156, 1.198, 7.815], [0.493, 4.634, 6.096], [6.124, 8.037, 9.732], [7.534, 1.126, 10.984], [10.134, 9.129, 11.978], [9.471, 5.82, 7.843], [0.996, 1.225, 6.026], [10.416, 8.448, 5.293], [7.742, 4.992, 12.354], [2.024, 6.709, 5.95], [6.22, 2.295, 5.687], [6.49, 9.203, 6.235], [7.465, 2.416, 8.004], [5.609, 8.139, 7.09], [10.367, 7.196, 10.038], [2.268, 9.375, 5.909], [1.002, 2.602, 10.112], [5.518, 10.246, 5.5], [4.478, 5.022, 23.794], [6.928, 0.818, 15.754], [6.963, 10.271, 22.027], [8.438, 3.272, 23.413], [9.49, 6.517, 19.666], [5.55, 8.598, 20.104], [0.309, 6.844, 17.944], [1.713, 3.268, 22.028], [4.48, 8.52, 23.791], [6.96, 3.273, 22.031], [9.685, 3.28, 21.826], [4.481, 1.521, 23.791], [1.708, 4.181, 13.942], [5.848, 5.022, 22.321], [4.438, 10.274, 21.834], [8.162, 6.346, 17.756], [10.11, 8.714, 15.541], [1.713, 6.768, 22.03], [2.038, 1.516, 23.841], [9.733, 1.524, 23.78], [9.228, 0.423, 14.535], [0.599, 5.019, 22.313], [1.377, 1.55, 14.626], [7.292, 8.523, 23.842], [2.037, 5.016, 23.843], [10.139, 1.497, 20.05], [2.803, 9.878, 19.214], [5.568, 1.592, 20.206], [8.862, 10.261, 16.448], [0.602, 8.518, 22.31], [4.434, 6.774, 21.835], [2.826, 7.04, 18.558], [5.733, 4.941, 20.176], [9.653, 5.042, 15.779], [8.116, 4.117, 17.026], [8.346, 8.21, 19.818], [6.973, 8.312, 18.397], [0.603, 1.518, 22.31], [7.293, 1.521, 23.841], [5.453, 6.95, 18.105], [0.353, 8.565, 20.136], [9.434, 10.129, 19.718], [5.367, 3.265, 18.994], [2.038, 8.52, 23.841], [9.526, 3.228, 13.378], [6.962, 6.771, 22.031], [1.715, 10.269, 22.025], [4.085, 7.914, 16.832], [7.756, 8.6, 16.532], [7.162, 3.814, 15.124], [9.731, 5.024, 23.787], [9.127, 3.306, 19.823], [9.733, 8.52, 23.782], [8.439, 6.77, 23.414], [4.433, 3.277, 21.836], [9.686, 6.773, 21.826], [7.291, 5.021, 23.844], [3.183, 3.268, 23.42], [8.439, 10.27, 23.411], [5.85, 1.521, 22.32], [9.689, 10.272, 21.826], [3.185, 10.268, 23.417], [4.66, 9.1, 15.257], [5.29, 4.605, 15.386], [10.383, 10.012, 17.885], [4.427, 6.359, 19.714], [3.185, 6.768, 23.42], [5.851, 8.522, 22.319], [4.628, 10.401, 19.552], [9.175, 2.428, 16.195], [0.643, 5.154, 20.162], [1.434, 8.701, 18.326], [0.515, 9.739, 13.794], [5.086, 0.491, 16.148], [7.902, 6.718, 14.471], [7.87, 10.328, 18.436], [1.7, 4.95, 11.423], [1.582, 5.141, 18.353], [2.331, 8.759, 16.56], [8.054, 2.062, 14.294], [3.935, 7.578, 13.7], [4.248, 0.818, 13.227], [2.956, 2.344, 13.758], [3.515, 4.59, 19.019], [5.581, 5.84, 13.61], [9.896, 4.119, 18.21], [4.392, 2.872, 15.106], [7.482, 2.985, 18.695], [1.685, 3.946, 16.775], [8.39, 5.079, 20.298], [9.128, 7.019, 16.0], [4.098, 6.302, 15.667], [5.267, 9.544, 17.697], [5.918, 4.312, 17.258], [0.376, 3.404, 15.425]]}, "structure_after_r2SCAN": {"cell_angstrom": [10.5, 10.5, 29.0], "elements": "O Si O O Si Si O O O O O Si O Si O Si O O Si O O O O Si Si O Si O Si O Si O O O Si Si O O Si O O O Si O Si O Si Si Si O O O Si Si O O O Si O O O O O O O Si O O O O O O O O O Hf Hf O O O O O O O O Hf O O O O O O O Hf O O O O O O Hf Hf O O O O Hf O Hf Hf O O O Hf Hf O O O O Hf O O O Hf O Hf O O O Hf Hf Hf O Hf O Hf O Hf Hf Hf Hf O O Hf Y Zr O O O Zr O Zr Y O Zr O O O O O O O Zr O O O Zr", "tags": "10000011001001100010110110111100101010111001000100110000111000100000101021221112222212211222121221111221111112211112122111212222222222111122111111111111111111111111111", "positions_angstrom": [[8.965, 9.263, 9.554], [5.124, 1.172, 6.178], [5.323, 3.706, 8.516], [8.865, 1.651, 5.88], [7.66, 2.62, 6.399], [10.136, 1.412, 6.851], [7.39, 1.756, 12.365], [3.415, 0.162, 10.627], [8.237, 4.099, 6.147], [4.528, 6.225, 8.522], [4.928, 8.954, 11.937], [8.641, 9.618, 8.007], [7.549, 8.554, 5.156], [3.762, 10.154, 12.134], [2.942, 2.661, 11.782], [0.167, 6.698, 8.542], [8.772, 8.165, 7.305], [3.753, 8.69, 8.983], [2.688, 9.88, 9.363], [9.89, 0.076, 7.729], [8.936, 1.435, 10.131], [4.531, 1.435, 17.548], [0.75, 8.021, 7.745], [7.03, 6.16, 13.003], [10.307, 8.806, 10.411], [2.434, 0.303, 8.041], [6.379, 8.651, 11.179], [7.028, 7.495, 12.076], [2.138, 3.507, 10.694], [3.206, 4.086, 9.689], [5.025, 7.752, 8.566], [9.002, 6.321, 5.337], [6.236, 1.703, 10.17], [10.246, 2.674, 7.879], [1.2, 5.373, 12.817], [6.013, 2.256, 8.712], [1.909, 6.696, 13.305], [3.163, 4.462, 7.118], [9.954, 2.636, 9.593], [9.404, 3.89, 10.536], [7.188, 10.022, 11.153], [3.552, 1.296, 5.797], [1.809, 5.321, 6.816], [2.583, 9.306, 12.826], [9.44, 5.14, 6.365], [1.423, 5.681, 8.369], [2.34, 0.419, 6.432], [9.167, 4.324, 12.117], [8.935, 7.883, 5.697], [7.305, 10.165, 7.283], [1.242, 9.441, 9.926], [10.094, 5.545, 12.681], [4.047, 4.688, 8.51], [1.264, 8.144, 6.196], [5.156, 1.198, 7.815], [0.493, 4.634, 6.096], [6.143, 8.039, 9.699], [7.531, 1.088, 10.93], [10.123, 9.133, 11.952], [9.471, 5.82, 7.843], [0.996, 1.225, 6.026], [10.416, 8.448, 5.293], [7.661, 4.912, 12.184], [2.024, 6.709, 5.95], [6.22, 2.295, 5.687], [6.49, 9.203, 6.235], [7.465, 2.416, 8.004], [5.609, 8.139, 7.09], [10.377, 7.194, 10.036], [2.268, 9.375, 5.909], [0.997, 2.518, 10.097], [5.518, 10.246, 5.5], [4.426, 4.926, 23.502], [6.824, 0.696, 15.514], [6.91, 10.175, 21.735], [8.385, 3.176, 23.121], [9.403, 6.362, 19.398], [5.479, 8.512, 19.821], [0.198, 6.769, 17.624], [1.66, 3.172, 21.736], [4.428, 8.424, 23.499], [6.907, 3.177, 21.739], [9.633, 3.184, 21.534], [4.428, 1.425, 23.499], [1.608, 4.111, 13.825], [5.795, 4.926, 22.029], [4.386, 10.178, 21.542], [8.056, 6.202, 17.531], [10.02, 8.623, 15.348], [1.66, 6.672, 21.738], [1.986, 1.42, 23.549], [9.68, 1.428, 23.488], [9.2, 0.392, 14.396], [0.547, 4.923, 22.021], [1.309, 1.453, 14.484], [7.24, 8.427, 23.55], [1.985, 4.92, 23.551], [10.033, 1.392, 19.765], [2.734, 9.765, 18.898], [5.482, 1.496, 19.922], [8.748, 10.145, 16.235], [0.55, 8.422, 22.018], [4.382, 6.678, 21.543], [2.729, 6.958, 18.267], [5.638, 4.857, 19.888], [9.59, 4.934, 15.611], [7.984, 4.095, 16.84], [8.292, 8.085, 19.537], [6.884, 8.207, 18.155], [0.55, 1.422, 22.018], [7.241, 1.425, 23.549], [5.356, 6.866, 17.835], [0.301, 8.483, 19.846], [9.352, 10.007, 19.458], [5.222, 3.163, 18.732], [1.986, 8.424, 23.549], [9.467, 3.162, 13.263], [6.909, 6.675, 21.739], [1.663, 10.173, 21.733], [3.991, 7.848, 16.593], [7.678, 8.469, 16.303], [7.084, 3.761, 14.94], [9.679, 4.928, 23.495], [8.965, 3.154, 19.579], [9.68, 8.424, 23.49], [8.386, 6.674, 23.122], [4.38, 3.181, 21.544], [9.633, 6.676, 21.534], [7.238, 4.925, 23.552], [3.131, 3.171, 23.128], [8.387, 10.174, 23.119], [5.798, 1.425, 22.028], [9.636, 10.176, 21.534], [3.133, 10.172, 23.125], [4.615, 8.969, 15.003], [5.218, 4.572, 15.185], [10.296, 9.95, 17.629], [4.336, 6.268, 19.438], [3.132, 6.672, 23.128], [5.798, 8.426, 22.027], [4.548, 10.312, 19.245], [9.047, 2.363, 16.071], [0.628, 5.146, 19.89], [1.332, 8.62, 18.021], [0.544, 9.714, 13.749], [4.958, 0.394, 15.824], [7.756, 6.525, 14.385], [7.767, 10.224, 18.203], [1.588, 4.869, 11.34], [1.501, 5.069, 18.079], [2.247, 8.723, 16.254], [7.956, 1.993, 14.194], [3.862, 7.466, 13.483], [4.196, 0.739, 13.284], [2.87, 2.333, 13.678], [3.415, 4.506, 18.747], [5.479, 5.747, 13.365], [9.779, 4.07, 18.052], [4.322, 2.854, 14.961], [7.328, 2.902, 18.448], [1.589, 3.753, 16.602], [8.319, 4.955, 20.103], [9.092, 6.915, 15.82], [3.998, 6.232, 15.436], [5.195, 9.462, 17.406], [5.802, 4.286, 17.05], [0.247, 3.262, 15.278]]}, "run_times": ["melt and quench of 2 cells with the learned potential PET-MAD, 64 runs (167 atoms): 2,131 to 6,857 s each on 4 vCPUs (AMD EPYC, Intel Xeon).", "r²SCAN relaxation, 127 runs (167 atoms): 118 to 1,053 s each on 16 vCPUs (AMD EPYC, Intel Xeon).", "HSE06 single point, 4 runs (167 atoms): 379 to 1,100 s each on 16 vCPUs (AMD EPYC)."]}